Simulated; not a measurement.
{"formula": "TaCo4Zn3", "space_group": "I4/mmm", "property": "orbital make-up of the electronic states", "method": {"name": "r²SCAN, with Löwdin's projections of the states", "program": "our DFT code", "known_error": "In our tests on 61 crystals, our DFT code and VASP agreed within 0.05 eV on a centre and 1 point on a share nine times in ten, but another choice of orbitals often changes a share by 10 to 60% of itself, and typically moves a centre by 0.1 eV, or by 0.3 for an early metal's d and 0.7 for a metal's p."}, "notes": ["Our DFT code projects the states on free atoms' orbitals, made orthogonal by Löwdin's method, and our own script averages over energy, so counts and shares are approximate.", "A shell's centre is the mean energy of the middle 80% of its filled states, over all its element's atoms, and its marks are the means around their 10% and 90% points. Its count includes its share of the bonds, so a formally empty shell has one too.", "In our tests against measurement (in arXiv:1505.05245 and arXiv:2007.11150), r²SCAN put the d states of Zn and Cd 1.6 to 3.2 eV too high.", "Energies are from the Fermi level, and states are counted down to −12 eV, or −17 for Ta 5d and Zn 3d. A shell may have gaps between its marks, so its centre is a mean and needn't be a level. Weight in a distant band can pull a mark far out, and the centre too.", "Densities of states are of both spins, and are converged to about 5%, except beside narrow peaks and in dips. Those at the Fermi level are averaged over about 0.1 eV, so beside a steep edge they take in its tail.", "The rest of the states lies in shells that aren't named, such as most elements' outer s, or in no orbital, as between the atoms. Most metals' empty p shells aren't projected on, so their neighbours' counts and shares take in part of that weight.", "These states are calculated without spin–orbit coupling, which would split Ta 5d.", "The remaining notes are on the crystal's structure and ground state.", "r²SCAN puts the magnetic metals Cr, Fe and Co too low in energy beside many of their compounds, so one that has been made can seem unstable, most of all where that element is among its competing phases.", "r²SCAN can give a metal moments that are too large, or that the real one lacks, and can choose the wrong order."], "caution": "The crystal's structure or ground state is in some doubt; see the notes after the results.", "structure": {"cell": {"a": 4.144, "c": 11.516}, "sites": [["Ta", "2a", 0, 0, 0], ["Co", "8g", 0, 0.5, 0.1274], ["Zn", "2b", 0, 0, 0.5], ["Zn", "4e", 0, 0, 0.2527]], "relaxed_in": "r²SCAN", "starting_structure": "a calculated one from the Alexandria database"}, "values": {"filled_shells": {"Ta 5d": {"electrons_per_atom": 4.3, "centre_eV": -2.9, "lower_mark_eV": -5.8, "upper_mark_eV": -1.1}, "Co 3d": {"electrons_per_atom": 8.0, "centre_eV": -2.02, "lower_mark_eV": -3.8, "upper_mark_eV": -0.7}, "Zn 3d": {"electrons_per_atom": 9.9, "centre_eV": -7.22, "lower_mark_eV": -7.6, "upper_mark_eV": -6.6}}, "states_at_the_fermi_level_per_eV_per_atom": 0.37, "mean_states_per_eV_per_atom_in_ranges_from_the_fermi_level": {"−1.5 to 0 eV": 1.16, "−0.3 to 0 eV": 0.41, "0 to 0.3 eV": 0.34, "0 to 1.5 eV": 0.53}, "shares_at_the_fermi_level_percent": {"Co 3d": 67, "Ta 5d": 10, "Zn 3d": 2, "the rest": 21}, "states_at_the_fermi_level_per_eV_per_atom_of_its_element": {"Ta 5d": 0.3, "Co 3d": 0.49, "Zn 3d": 0.018}}, "ground_state": {"method": "r²SCAN", "program": "our DFT code", "energy_above_hull_meV_per_atom": 67, "magnetic_order": "antiferromagnetic"}, "notes_on_the_results": {"notes": ["Within 1.5 eV of the Fermi level the density of states, per eV and atom and averaged over about 0.1 eV, is highest (1.89) at −0.90 eV. It stays above half of that from −2.93 to −0.48 eV, which reaches beyond those 1.5 eV. Within 1.5 eV of the Fermi level it is lowest (0.24) at +0.45 eV.", "The remaining notes are on the crystal's structure and ground state.", "In its magnetic order, a distortion strains the crystal by up to 2.1%, which is averaged out in the structure that is given."]}, "run_times": {"this_property": ["Our DFT code, r²SCAN single point with density of states (16 atoms, 294 k-points, 1,859-point k-mesh for the density of states, spin-polarised): 2.1 min on 16 vCPUs (AMD EPYC)."]}}